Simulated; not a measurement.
{"formula": "GdDyCu2O4", "space_group": "P-3m1", "property": "magnetic ground state among collinear orders", "method": {"name": "r²SCAN", "program": "our DFT code", "known_error": "On compounds whose moments are Gd's in our tests, it told rightly whether a magnet has a net moment or is an antiferromagnet in 74 of 88, and gave a net moment to 14 of the 68 antiferromagnets. Its competing phases and elements may have used any of our builds. Put on one zero, their energies agreed within 0.13 meV per atom in nine of ten, but about one magnetic run in fifty ended in another state."}, "notes": ["The moments are spins alone, and a site's is that within a sphere whose radius is about 0.4 of its atom's shortest bond.", "Dy is calculated as trivalent, with its 4f electrons held in the core, so their moment and levels are left out. Its PAW file is pslibrary's, regenerated with an added f projector that was set by agreement with VASP.", "r²SCAN binds monovalent Cu in oxides too weakly against divalent Cu and the metal, by about 0.1 eV for each Cu atom in our test against measurement. So it makes Cu₂O unstable against CuO and Cu, though the real one is stable.", "The gap in r²SCAN is usually too narrow, but the 4f levels that are left out, above all Pr's and Tb's, can really lie inside a wide gap, and make the real one narrower still.", "The nearest spins form triangles, whose three spins can't all be opposed. So a non-collinear order, which this search leaves out, may be lower."], "caution": "Some of these results are doubtful; see the notes after them.", "values": {"magnetic_order_without_the_4f_moments_of_Dy": "antiferromagnetic", "kind_of_order_is_decided_in_this_method": true, "net_moment_without_the_4f_moments_of_Dy_μB_per_formula_unit": 0.0, "site_moments_without_the_4f_moments_of_Dy_μB": {"Gd": [6.85, -6.85]}, "list_of_orders": [{"order": "the ground state's order (spins opposed in 2/3 of the Gd–Gd pairs at 3.57 Å, 1/3 at 6.18 Å and none at 11.33 Å)", "energy_meV_per_magnetic_atom": -4.7}, {"order": "spins opposed in 2/3 of the Gd–Gd pairs at 3.57 Å, 2/3 at 6.18 Å and none at 11.33 Å", "energy_meV_per_magnetic_atom": -4.7}, {"order": "spins opposed in 2/3 of the Gd–Gd pairs at 3.57 Å, 2/3 at 6.18 Å and all at 11.33 Å", "energy_meV_per_magnetic_atom": -4.7}, {"order": "spins opposed in 1/3 of the Gd–Gd pairs at 3.57 Å, 2/3 at 6.18 Å and none at 11.33 Å", "energy_meV_per_magnetic_atom": -2.4}, {"order": "parallel spins", "energy_meV_per_magnetic_atom": 0}]}, "structure": {"cell": {"a": 3.57, "c": 11.332}, "sites": [["Gd", "1a", 0, 0, 0], ["Dy", "1b", 0, 0, 0.5], ["Cu", "2d", "1/3", "2/3", 0.252], ["O", "2d", "1/3", "2/3", 0.0927], ["O", "2d", "1/3", "2/3", 0.4113]], "relaxed_in": "r²SCAN", "starting_structure": "a calculated one from the Open Quantum Materials Database"}, "ground_state": {"method": "r²SCAN", "program": "our DFT code", "energy_above_hull_meV_per_atom": 25}, "notes_on_the_results": {"notes": ["By their coarse meshes of k-points, the list's energies can be several meV off.", "Spins are opposed in 2/3 of the Gd–Gd pairs at 3.57 Å. The spins form (110) layers 1.8 Å apart, two up and two down.", "This is the lowest state found from six collinear starts. The list's distances and energies, per Gd, are from rougher runs with fewer k-points, on the structure relaxed from parallel spins. With the full k-points, and relaxed only where that promised a gain, this state lies 4.7 meV per Gd below parallel spins. Relaxing this order promised next to no gain, so its structure is the one to which the parallel start relaxed. The list leaves out further states, from 0.0 up."]}}